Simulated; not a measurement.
{"material": "amorphous Al₂Hf₂O₇ on InGaAs₂", "family": "amorphous oxides melted in DFT on cubic channels", "design": {"channel": "InGaAs2", "host": "Al", "guest": "Hf", "share": 0.5, "nitrogen": 0}, "what": "band alignment of amorphous Al₂Hf₂O₇ and InGaAs₂(001), as the mean of 4 stacks", "method": "A stack is periodic, with two abrupt interfaces on InGaAs₂(001), and has no native oxide, interlayer, hydrogen or fixed charge. Both of the channel's faces end in Ga and In. The insulator has just enough extra anions to take the electrons of the faces' cut bonds. The channel is an unstrained, ordered cell of eight atoms, and not a random alloy. The insulator was first melted and quenched between the faces by the learned potential PET-MAD. It was melted again by Langevin dynamics in r²SCAN (420 eV, Γ point, steps of 3 fs, every mass set to 25 u), for 3.6 ps at 4500 K, and cooled over 8.1 ps. The channel was held as the potential had left it, and its outer three planes were freed below 1100 K. Then r²SCAN relaxed it for up to about eight steps at one k-point, with the channel's inner planes held, and lined up the two sides by the potentials at their atoms. The insulator's edges are medians over 6 cells of the glass alone, which PET-MAD quenched and r²SCAN relaxed. They are from PBE0 with 1/ε∞ of exact exchange, in one snapshot of PET-MAD's zero-point and 300 K vibrations. The channel's edges are HSE06's at r²SCAN's lattice, with the valence edge raised as spin–orbit coupling raises r²SCAN's. The code is our DFT code, but for the channel's lattice and spin–orbit shift and the glass's ε∞, which are VASP's. The optical permittivity is from r²SCAN in VASP.", "check_against_measurements": {"summary": "This method failed its check, on eight pairs whose measured values were already known, all by internal photoemission in one group. The insulator's conduction edge over the channel's valence edge was 0.46 eV off about its mean miss (root mean square), where 0.35 was asked. The same stacks gave about 0.6 without the DFT melt, and one value for every pair would give 0.22. The edge lay 0.4 eV too low on silicon, on average, with ZrO₂'s 0.9 eV too low, and 0.4 eV too high on Ge and GaAs. Barriers for holes weren't scored. The channel's gap, which the barrier for electrons subtracts, is unchecked, as are the density, the permittivity and the bonds.", "properties": {}}, "caveats": ["The channel's faces keep much of the shape that the potential gave them. In trials, about three quarters of silicon's bonds to the insulator outlasted the DFT melt, and a third of Ge's and GaAs's. A silica-rich glass may melt only in part, as half or more of a silica layer's bonds outlasted it too.", "A stack has a gap if r²SCAN gives it over 0.3 eV at its one k-point. The others are averaged in, and the mean is unsound if they are the majority.", "By our own rule, a cell is partly crystallised if its cations' strongest Bragg peak is over half a perfect crystal's. Glassy ones have 0.15 to 0.4 of it, and some lie between.", "The hybrid's gaps of these glasses can miss those of real films by about 2 eV either way. Silica's is 9.9 eV against a measured 8.9 (Afanas'ev and Stesmans, 2000)."], "against_photoemission": "This very pair wasn't compared. In the check's Al₂O₃ on InGaAs₂, without the DFT melt, the insulator's conduction edge over the channel's valence edge is 0.27 eV below one group's measured value, and the barrier for holes is 1.33 eV above what follows from that group's gap of the insulator. In the check's HfO₂ on InGaAs₂, without the DFT melt, the insulator's conduction edge over the channel's valence edge is within 0.1 eV of one group's measured value, and the barrier for holes is 0.55 eV above what follows from that group's gap of the insulator. This design may miss by another amount.", "percent_of_stacks_with_a_gap": 75.0, "channel_gap_ev": 0.52, "values": {"electron_barrier_ev": 3.178, "hole_barrier_ev": 2.944, "insulator_gap_ev": 6.642, "density_g_cm3": 6.537, "optical_permittivity": 3.517}, "standard_errors_of_sampling": {"electron_barrier_ev": 0.165, "hole_barrier_ev": 0.168, "insulator_gap_ev": 0.091, "density_g_cm3": 0.043, "optical_permittivity": 0.029}, "standard_deviation_between_stacks_ev": 0.319, "with_the_glass_edges_from": {"r2scan": {"electron_barrier_ev": 2.526, "hole_barrier_ev": 1.695}, "hse06": {"electron_barrier_ev": 2.834, "hole_barrier_ev": 2.462}, "dielectric_dependent_pbe0_at_rest": {"electron_barrier_ev": 3.284, "hole_barrier_ev": 3.073}}, "partly_crystallised_but_counted_with_the_rest": {"stacks": "0 of 4", "cells_of_the_glass": "0 of 6"}, "without_the_dft_melt": {"electron_barrier_ev": 2.987, "hole_barrier_ev": 3.135}, "definitions": "The barrier for holes is the channel's valence edge less the insulator's, and that for electrons is the insulator's conduction edge less the channel's. By our own rule, the glass's valence edge passes over one filled level for every 20 anions, which in oxides usually puts it 0.2 to 0.7 eV under the highest, and with nitrogen can put it further. Its conduction edge passes over up to as many empty levels that are spread over fewer than ten atoms.", "run_times": ["r²SCAN and HSE06 on the channel's crystal in our DFT code (8 atoms): 279 s on 16 vCPUs (AMD EPYC).", "melt, quench and vibrations of the glass with PET-MAD, 6 runs (110 atoms): 1,183 to 3,055 s each on 4 vCPUs (AMD EPYC, Intel Xeon).", "r²SCAN relaxation of the glass in our DFT code, 6 runs (110 atoms): 103 to 421 s each on 16 vCPUs (AMD EPYC, Intel Xeon).", "levels of the glass in our DFT code, once with HSE06 and twice with dielectric-dependent PBE0, 6 runs (110 atoms): 289 to 497 s each on 16 vCPUs (AMD EPYC).", "melt and quench of the insulator on the channel with PET-MAD, 4 runs (254 atoms): 802 to 1,471 s each on 16 vCPUs (AMD EPYC, Intel Xeon).", "r²SCAN dynamics of the stack in our DFT code, 156 runs (254 atoms): 1,475 to 5,889 s each on 16 vCPUs (AMD EPYC, Intel Xeon).", "r²SCAN relaxation of the stack in our DFT code, 8 runs (254 atoms): 331 to 896 s each on 16 vCPUs (AMD EPYC)."]}